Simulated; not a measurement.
{"formula": "TiPd2Cu", "space_group": "Pmmn", "property": "optical response and colour of a metal", "method": {"name": "r²SCAN", "program": "dft", "known_error": "In our tests on 21 metals, its reflectance near 633 nm missed the measured one by 4 percentage points in the median, but by 19 to 28 in copper, TiN and AuAl₂, and in an earlier test by 38 in VN."}, "notes": ["The spectrum is that of independent particles, without local fields or spin–orbit coupling. The free electrons' damping isn't calculated, but taken as 0.1 eV. The transitions between bands are smeared by 0.1 eV, and their lifetimes, which would smooth peaks and dips, are left out.", "A reflectance is a flat surface's at normal incidence, and the colour is that of its mirror reflection in daylight. They and ε are means over polarisations. The film is free-standing and has that mean ε, and the sunlight is AM1.5G. The sphere is far smaller than the wavelength, and a value for a range is a mean over photon energy. The dip is the lowest clear local minimum from 390 to 750 nm, and its place is only rough.", "r²SCAN puts the filled d bands of Cu too high, so any transitions from them begin too low, in a true metal by some tenths of an eV.", "The lowest plasmon is taken as the first energy at which ε₁ rises through zero with an ε₂ under 2, or under 5 if that zero is sharp. The strongest peak of energy loss can lie far higher. Over 8 eV ε₁ often grazes zero, so the plasmon can be many eV wide, and another zero could have counted. Its energy hasn't been tested against measurement."], "caution": "The crystal's structure or ground state is in some doubt; see the notes after the results.", "values": {"unscreened_plasma_energy_of_free_electrons_eV": 4.43, "least_unscreened_plasma_energy_over_polarisations_eV": 3.45, "polarisation_of_plasmon_and_onset": "along a", "lowest_plasmon_eV": 9.68, "interband_onset_eV": null, "reflectance_percent": {"450 nm": 52, "550 nm": 56, "633 nm": 58, "650 nm": 58}, "permittivity_at_633_nm": {"ε1": 4.1, "ε2": 29}, "dip_in_reflectance": {"wavelength_nm": 460, "reflectance_percent": 52}, "interband_ε2": {"0.5 eV": 42, "0.75 eV": 28, "1 eV": 22, "1.25 eV": 21, "1.5 eV": 27, "2 eV": 28, "3 eV": 22, "5 eV": 7.1}, "colour_CIELAB": {"L*": 79, "a*": 1, "b*": 3, "C*": 3}, "sunlight_absorbed_by_an_opaque_piece_percent": 43, "daylight_through_a_10_nm_film_percent": 17, "width_of_hyperbolic_range_eV": 0.0, "absorption_of_a_small_sphere_in_water_um2_per_um3": {"400 to 700 nm": 11, "700 to 1350 nm": 4.1}, "mean_interband_ε2_from_800_to_2500_nm": 26}, "structure": {"origin_choice": 2, "cell": {"a": 4.44, "b": 5.463, "c": 4.654}, "sites": [["Ti", "2a", 0.25, 0.25, 0.1619], ["Pd", "4e", 0.25, -0.0001, 0.6823], ["Cu", "2b", 0.25, 0.75, 0.1812]], "relaxed_in": "r²SCAN", "starting_structure": "a calculated one from the Alexandria database"}, "ground_state": {"method": "r²SCAN", "program": "dft", "energy_above_hull_meV_per_atom": 15, "magnetic_order": "none"}, "notes_on_the_results": {"notes": ["The free electrons' plasma energy is 4.43 eV (4.9 along a, 4.8 along b and 3.5 along c). The plasmon is given for light polarised along a, where the crystal conducts best. That polarisation's ε₁ first rises through zero at 1.14 eV, but with an ε₂ of 15 that is too damped to count as a plasmon. The lowest zero that is sharp, or has little loss, is the plasmon at 9.68 eV.", "Up to 8 eV, the mean ε₂ of the transitions between bands has local peaks of 31 at 1.7 eV and 28 at 3.3 eV. For light polarised along a, the ε₂ of the transitions between bands is already over 1 at 0.3 eV, the lowest energy that is looked at, so no onset is given. A clear window, in which it stays under 1 just above the plasmon, is looked for only where the plasmon lies under 5 eV.", "At 633 nm, by axis, ε is 2.1 + 33i along a, −0.20 + 23i along b and 10 + 32i along c. Depending on the polarisation, it reflects 60% along a, 56% along b and 57% along c, a contrast of 4 points.", "The absorption of a small sphere of it in water has no strong, clear peak between 0.5 and 5 eV, but rises to 75 μm² per μm³ by 5 eV. The sphere's plasmon needs ε₁ near −3.5 and a small ε₂.", "From 1.72 eV to 2.28 eV, ε₁ is negative for one polarisation and positive for another, and that is the widest of several such stretches. But to count as hyperbolic it has to be larger in size than ε₂ in both, and no such range is 0.05 eV wide. Within that stretch it comes nearest at 2.12 eV, where ε is −2.7 + 26i along a, 0.26 + 21i along b and 9.6 + 32i along c.", "The remaining notes are on the crystal's structure and ground state.", "The crystal lies 15 meV per atom above another structure of this formula, one from Alexandria in space group I4/mmm."]}, "run_times": {"this_property": ["r²SCAN single point with independent-particle optics (8 atoms, 504 k-points, 252-point k-mesh for the optics, 136 bands, k·p interpolation between the k-points): 2.5 min on 4 vCPUs (AMD EPYC)."]}}